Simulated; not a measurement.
{"material": "amorphous Sc₀.₇Si₀.₃O₁.₆₅ on InGaAs₂", "family": "amorphous insulators on silicon, germanium and other cubic channels", "design": {"channel": "InGaAs2", "host": "Sc", "guest": "Si", "share": 0.3, "nitrogen": 0}, "what": "band alignment of amorphous Sc₀.₇Si₀.₃O₁.₆₅ and InGaAs₂(001), as the mean of 10 stacks", "method": "A stack is periodic, with two abrupt interfaces on InGaAs₂(001), and has no native oxide, interlayer or hydrogen. No fixed charge is added. Both of the channel's faces end in Ga and In. The insulator has just enough extra anions to take the electrons of the faces' cut bonds. The channel is an unstrained, ordered cell of eight atoms, and not a random alloy. The insulator was melted and quenched between the faces by the learned potential PET-MAD, with every mass set to 25 u, under restraints that keep the channel whole, its back bonds free of anions, the anions apart and the film unpolarised. Then r²SCAN relaxed it for up to about eight steps at one k-point, with the channel's inner planes held, and lined up the two sides by the potentials at their atoms. The insulator's edges are medians over 6 cells of the glass alone, which PET-MAD quenched and r²SCAN relaxed. They are from PBE0 with 1/ε∞ of exact exchange, in one snapshot of PET-MAD's zero-point and 300 K vibrations. The channel's edges are HSE06's at r²SCAN's lattice, with the valence edge raised as spin–orbit coupling raises r²SCAN's. The code is our DFT code, but for the channel's lattice and spin–orbit shift and the glass's ε∞, which are VASP's. VASP is version 6.6.1, in our patched build r9 for the channel, and our patched build r10 for the permittivity. Stacks and cells of the glass are tested by their structures, with limits of our own, and those that fail are left out of the means. A stack fails if no chain of bonds leads through its insulator, if it holds a molecule of N₂, or if it partly crystallised. A cell of the glass fails for either of the last two reasons, and also counts as partly crystallised if neighbouring cations' bond-order vectors q₆ overlap by over 0.5 on average. One with a bond between two anions is also run in r²SCAN on 2×2×2 k-points, and fails unless it has a gap of at least 0.5 eV there. Any that fail several tests are counted under only one. The method's own check against measurements was made without these tests. In 3 of the 6 cells of the glass that count, the conduction edge passes over a different number of empty levels in the snapshot than at rest, so its shift with the vibrations is partly a change of level. PET-MAD gives forces in two ways, as the gradient of its energy and by a quicker direct prediction, which needn't agree with it. The glass alone was quenched with the gradient. The stacks, and the glasses in the method's own check against measurements, were quenched with the direct forces. On average, the middles of the stacks' films are 86% as dense as the glass. The optical permittivity is from r²SCAN in VASP.", "check_against_measurements": {"summary": "This method failed its check, against internal photoemission from one group on 12 channels and photoemission from seven groups on silicon. Between channels, a change in the insulator's conduction edge over the channel's valence edge was 0.68 eV off (root mean square), where 0.5 was allowed and predicting no change gives 0.70. A change of insulator was 0.69 eV off for electrons, against 0.64, and 0.87 for holes, against 0.92. Without silica, both were about twice as far off as predicting no change. Against internal photoemission, the conduction edges of insulators other than silica lay 0.5 eV too low on silicon, on average, and 0.5 eV too high on germanium. Barriers for holes were 0.7 eV too high on average, and Al₂O₃'s and HfO₂'s on silicon 0.9 to 2.3 eV too high. Nine of the alloy channels weren't compared, SiGe among them. The channel's gap, which the barrier for electrons subtracts, is unchecked, as are the density, the permittivity and the bonds.", "properties": {}}, "caveats": ["The potential feels no long-range field, and it sets where the ions near the interface end up, and so the interface's dipole. Melting eight pairs again in r²SCAN moved their mean barriers by up to 0.7 eV, and the standard errors leave that out.", "A stack has a gap if r²SCAN gives it over 0.3 eV at its one k-point. The others are averaged in, and the mean is unsound if they are the majority.", "By our own rule, a cell is partly crystallised if its cations' strongest Bragg peak is over half a perfect crystal's. Glassy ones have 0.15 to 0.4 of it, and some lie between.", "The hybrid's gaps of these glasses can miss those of real films by about 2 eV either way. Silica's is 9.9 eV against a measured 8.9 (Afanas'ev and Stesmans, 2000)."], "percent_of_stacks_with_a_gap": 100.0, "channel_gap_ev": 0.52, "values": {"electron_barrier_ev": 3.354, "hole_barrier_ev": 2.81, "insulator_gap_ev": 6.684, "density_g_cm3": 3.206, "optical_permittivity": 3.405}, "standard_errors_of_sampling": {"electron_barrier_ev": 0.128, "hole_barrier_ev": 0.157, "insulator_gap_ev": 0.081, "density_g_cm3": 0.063, "optical_permittivity": 0.069}, "standard_deviation_between_stacks_ev": 0.398, "with_the_glass_edges_from": {"r2scan": {"electron_barrier_ev": 2.365, "hole_barrier_ev": 1.697}, "hse06": {"electron_barrier_ev": 2.945, "hole_barrier_ev": 2.398}, "dielectric_dependent_pbe0_at_rest": {"electron_barrier_ev": 3.483, "hole_barrier_ev": 3.009}}, "tests_of_the_structures": {"stacks": {"calculated": 10, "passed": 10}, "cells_of_the_glass": {"calculated": 6, "passed": 6}}, "definitions": "The barrier for holes is the channel's valence edge less the insulator's, and that for electrons is the insulator's conduction edge less the channel's. By our own rule, the glass's valence edge passes over one filled level for every 20 anions, which in oxides usually puts it 0.2 to 0.7 eV under the highest, and with nitrogen can put it further. Its conduction edge passes over up to as many empty levels that are spread over fewer than ten atoms.", "run_times": ["r²SCAN and HSE06 on the channel's crystal in our DFT code (8 atoms): 279 s on 16 vCPUs (AMD EPYC).", "melt and quench of the insulator on the channel with PET-MAD, 10 runs (251 atoms): 614 to 1,369 s each on 16 vCPUs (AMD EPYC, Intel Xeon).", "r²SCAN relaxation of the stack in our DFT code, 10 runs (251 atoms): 253 to 1,105 s each on 16 vCPUs (AMD EPYC, Intel Xeon).", "melt, quench and vibrations of the glass with PET-MAD, on its energy's gradient, 6 runs (106 atoms): 4,862 to 5,026 s each on 4 vCPUs (AMD EPYC).", "r²SCAN relaxation of the glass in our DFT code, 6 runs (106 atoms): 108 to 220 s each on 16 vCPUs (AMD EPYC, Intel Xeon).", "levels of the glass in our DFT code, once with HSE06 and twice with dielectric-dependent PBE0, 6 runs (106 atoms): 182 to 493 s each on 16 vCPUs (AMD EPYC, Intel Xeon)."]}